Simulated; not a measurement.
{"formula": "CuCo3Sn2S8", "space_group": "Imm2", "property": "plasma frequency and Fermi velocity", "method": {"name": "r²SCAN", "program": "The DFT code and BoltzTraP2 26.3.1", "known_error": "In our tests on 28 metals, its plasma frequencies missed the measured ones by 13% in the median and were mostly too high, most of all in the magnets Fe and FeSn, at 1.7 and 2.6 times the measured."}, "notes": ["BoltzTraP2 interpolated the bands from 343 irreducible k-points. The sums over the Fermi surface are at 300 K, without spin–orbit coupling. The plasma frequency is Drude's, unscreened. All electrons are taken to have one mean free path λ, which isn't calculated. Correlations that make electrons heavier are left out.", "These are the figures of the magnetic order that is given, and can change much with that order.", "The remaining notes are on the crystal's structure and ground state.", "r²SCAN can give a metal moments that are too large, or that the real one lacks, and can choose the wrong order."], "caution": "Some of these results are doubtful; see the notes after them.", "structure": {"cell": {"a": 6.995, "b": 7.194, "c": 9.905}, "sites": [["Cu", "2a", 0, 0, 0], ["Co", "2b", 0, 0.5, 0.2699], ["Co", "4c", 0.2516, 0, 0.3838], ["Sn", "4d", 0, 0.2505, 0.6343], ["S", "4c", 0.2461, 0, 0.1515], ["S", "4c", 0.2556, 0, 0.6165], ["S", "4d", 0, 0.2155, 0.3788], ["S", "4d", 0, 0.2817, 0.8869]], "relaxed_in": "r²SCAN", "starting_structure": "a calculated one from the Materials Project"}, "values": {"plasma_frequency_eV": 0.66, "rms_fermi_velocity_1e5_m_per_s": 1.6, "resistivity_times_mean_free_path_1e-16_ohm_m2": 206, "lowest_plasma_frequency_eV": 0.33, "highest_plasma_frequency_eV": 0.89, "resistivity_times_mean_free_path_along_best_axis_1e-16_ohm_m2": 119, "resistivity_times_mean_free_path_along_worst_axis_1e-16_ohm_m2": 676, "spin_polarisation_of_current_percent": -100}, "ground_state": {"method": "r²SCAN", "program": "dft", "energy_above_hull_meV_per_atom": 38, "magnetic_order": "ferromagnetic", "kind_of_order_is_decided_in_this_method": false}, "notes_on_the_results": {"notes": ["The plasma frequency is 0.89 eV along b, 0.63 along a and 0.33 along c, with a root mean square of 0.66.", "The resistivity times λ is 119 × 10⁻¹⁶ Ω m² along b, 214 along a and 676 along c, with a harmonic mean of 206.", "The mean plasma frequency is 0.00 eV for the majority spin and 0.66 eV for the minority spin, which add in squares. In these sums the two spins have 0.00 and 0.12 states per eV and atom. With one relaxation time, the current's spin polarisation is 100%, in favour of the minority spin.", "In this method it has few carriers, whose number rests on a slight overlap of the bands, so these figures are only rough.", "The remaining notes are on the crystal's structure and ground state.", "The magnetic order is undecided, since the lowest states are too close to rank with confidence.", "The ground state's bands, in r²SCAN, touch or overlap only slightly, and that functional can close a real gap."]}, "run_times": {"this_property": ["r²SCAN single point with band energies, 5 runs (14 atoms, 384 k-points, spin-polarised): from 40 s (bands at 58 k-points) to 98 s (bands at 320 k-points) on 16 vCPUs (AMD EPYC), summing to 6.5 min.", "BoltzTraP2, band interpolation and Boltzmann transport, 3 runs (14 atoms, 8 bands): from 4 s (58 irreducible k-points) to 4 s (343 irreducible k-points) on 4 vCPUs (AMD EPYC), summing to 12 s.", "Together these used 1.8 vCPU-hours."]}}